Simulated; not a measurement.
{"formula": "K3BeCl5", "space_group": "I4/mcm", "property": "electric field gradients and quadrupole couplings", "method": {"name": "r²SCAN+rVV10", "program": "dft", "known_error": "In our tests on 74 crystals, 83 quadrupole couplings of various elements lay typically 10% from the measured ones, and within 25% four times in five, though small ones can be far off."}, "notes": ["The gradients are for atoms at rest. Vzz is the tensor's principal value of largest size. A coupling is the size of eQVzz/h, for the isotope's tabulated quadrupole moment Q (Stone, IAEA, INDC(NDS)-0833, 2021). A site's number counts its element's sites in the structure's order.", "The remaining notes are on the crystal's structure and ground state.", "The gap of a halide in r²SCAN+rVV10 is typically 25 to 35% too narrow, by our tests."], "structure": {"cell": {"a": 8.349, "c": 12.99}, "sites": [["K", "4a", 0, 0, 0.25], ["K", "8h", 0.1644, 0.6644, 0], ["Be", "4b", 0, 0.5, 0.25], ["Cl", "4c", 0, 0, 0], ["Cl", "16l", 0.1376, 0.6376, 0.3429]], "relaxed_in": "r²SCAN+rVV10", "starting_structure": "a calculated one from the Alexandria database"}, "values": {"sites": {"K1": {"Vzz_1e21_V_per_m2": -1.27, "asymmetry": 0.0, "isotope": "39K", "quadrupole_coupling_size_MHz": 1.85, "highest_NQR_line_MHz": 0.926}, "K2": {"Vzz_1e21_V_per_m2": -1.65, "asymmetry": 0.23, "isotope": "39K", "quadrupole_coupling_size_MHz": 2.4, "highest_NQR_line_MHz": 1.21}, "Be": {"Vzz_1e21_V_per_m2": -0.031, "asymmetry": 0.0, "isotope": "9Be", "quadrupole_coupling_size_MHz": 0.04, "highest_NQR_line_MHz": 0.02}, "Cl1": {"Vzz_1e21_V_per_m2": 0.58, "asymmetry": 0.0, "Vzz_axis": "along c (towards a neighbouring K)", "isotope": "35Cl", "quadrupole_coupling_size_MHz": 1.14, "highest_NQR_line_MHz": 0.571}, "Cl2": {"Vzz_1e21_V_per_m2": 8.18, "asymmetry": 0.12, "Vzz_axis": "towards a neighbouring Be", "isotope": "35Cl", "quadrupole_coupling_size_MHz": 16.2, "highest_NQR_line_MHz": 8.1}}}, "ground_state": {"method": "r²SCAN+rVV10", "program": "dft", "energy_above_hull_meV_per_atom": 0, "magnetic_order": "none"}, "notes_on_the_results": {"notes": ["By Löwdin's projections, Cl1's p orbital along the axis of Vzz holds 1.94 electrons, and the two across it 1.94 each on average; Cl2's p orbital along the axis of Vzz holds 1.73 electrons, and the two across it 1.91 each on average. These counts move charge from anions to cations, so they compare only between sites with like neighbours, and to about 0.03 electron. In our tests an imbalance of under 0.2 electron followed the gradient poorly."]}, "run_times": {"this_property": ["r²SCAN+rVV10 single point with electric field gradients (18 atoms, 5×5×5 k-mesh): 12 s on 16 vCPUs (Intel Xeon).", "r²SCAN+rVV10 single point (18 atoms, 5×5×5 k-mesh): 13 s on 16 vCPUs (Intel Xeon).", "Together these used 6.7 vCPU-minutes."]}}